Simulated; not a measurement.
{"formula": "Mn6CoRu", "space_group": "Cmmm", "property": "magnetic moments under pressure", "method": {"name": "r²SCAN, from cells of slightly less and more volume with the shape and atoms relaxed, at 0 K", "program": "dft", "known_error": "In our tests of r²SCAN on three strongly magnetic metals, the net moment's fall with pressure was within 12% of the measured one in two of them, but three times too small in YFe₂, and in 29 crystals whose d ln m/d ln V was 1 or more, another meta-GGA found no magnetic order in half, and typically differed by a factor of two in the rest."}, "notes": ["r²SCAN can give V, Cr or Mn moments that are too large, or that the real metal lacks, and may then make it far too soft. In one test, on ten metals in which a third or more of the atoms were of those elements and had at least 1 μB, three bulk moduli were 24 to 43% below the measured ones, and the rest within 18%.", "The remaining notes are on the crystal's structure and ground state.", "r²SCAN puts the magnetic metals Cr, Fe and Co too low in energy beside many of their compounds, so one that has been made can seem unstable, most of all where that element is among its competing phases.", "r²SCAN can give a metal moments that are too large, or that the real one lacks, and can choose the wrong order.", "r²SCAN's large moments on Mn made several metals' volumes over 5% too large in our tests."], "values": {"log_moment_slope_with_log_volume": 0.69, "hydrostatic_bulk_modulus_GPa": 118}, "structure": {"cell": {"a": 6.682, "b": 8.035, "c": 4.012}, "sites": [["Mn", "4e", 0.25, 0.25, 0], ["Mn", "4h", 0.2329, 0, 0.5], ["Mn", "4j", 0, 0.2603, 0.5], ["Co", "2a", 0, 0, 0], ["Ru", "2b", 0.5, 0, 0]], "relaxed_in": "r²SCAN", "starting_structure": "a calculated one from the Alexandria database"}, "ground_state": {"method": "r²SCAN", "program": "dft", "energy_above_hull_meV_per_atom": 23, "magnetic_order": "ferrimagnetic"}, "notes_on_the_results": {"notes": ["With 2% less and more volume (steps of 0.02 in ln V), and the shape and atoms relaxed, in the same magnetic order, the pressure changes by +2.42 and −2.29 GPa, which is a bulk modulus of 118 GPa. Each 1% of volume changes a by 0.27%, b by 0.36% and c by 0.38%.", "The integral of the spin density's size, which is 3.12 μB per atom, changes by −1.44% when squeezed and by +1.33% when stretched, so d ln m/d ln V is 0.69. The net moment changes by −0.083 and +0.063 μB per formula unit."]}, "run_times": {"this_property": ["r²SCAN relaxation in a fixed cell, 8 runs (8 atoms, 768 k-points, spin-polarised): from 17 s (1 step) to 31 s (4 steps) on 16 vCPUs (AMD EPYC), summing to 3.0 min."]}}